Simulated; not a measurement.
{"formula": "NaAg2IrBr8", "space_group": "P-1", "property": "magnetic ground state among collinear orders", "method": {"name": "r²SCAN+rVV10", "program": "dft", "known_error": "On oxides and halides that come out as metals without a U in our tests, it told rightly whether a magnet has a net moment or is an antiferromagnet in 25 of 44, and gave moments to 32 of 38 that have no magnetic order. Its competing phases and elements may have used any of our builds. Put on one zero, their energies agreed within 0.13 meV per atom in nine of ten, but about one magnetic run in fifty ended in another state."}, "notes": ["The moments are spins alone, and a site's is that within a sphere whose radius is about 0.4 of its atom's shortest bond.", "A label such as Br1 counts that element's sites, in the structure's order.", "The values with spin–orbit coupling rest on a further run, with no atom moved and the spins started along c. All the others leave it out.", "Without a U, r²SCAN+rVV10 can turn an insulating oxide or halide with moments into a metal.", "r²SCAN+rVV10 can give a metal moments that are too large, or that the real one lacks, and can choose the wrong order."], "caution": "Some of these results are doubtful; see the notes after them.", "values": {"magnetic_order": "antiferromagnetic", "kind_of_order_is_decided_in_this_method": true, "net_moment_μB_per_formula_unit": 0.0, "site_moments_μB": {"Ag": [0.18, -0.18], "Br1": [0.06, -0.06], "Br2": [0.07, -0.07], "Br3": [0.04, -0.04], "Br4": [0.11, -0.11]}, "with_spin_orbit": {"sizes_of_spin_moments_μB": {"Ag": 0.16}}, "without_it_on_the_same_k_points": {"sizes_of_spin_moments_μB": {"Ag": 0.18}}, "list_of_orders": [{"order": "the ground state's order (spins opposed in none of the Ag–Ag pairs at 3.91 Å and all at 6.24 Å)", "energy_meV_per_magnetic_atom": -5.2}, {"order": "spins opposed in all of the Ag–Ag pairs at 3.91 Å and none at 6.24 Å", "energy_meV_per_magnetic_atom": -4.8}, {"order": "no moments", "energy_meV_per_magnetic_atom": 0}]}, "structure": {"cell": {"a": 6.256, "b": 6.681, "c": 8.114, "alpha": 92.1, "beta": 93.7, "gamma": 108.46}, "sites": [["Na", "1a", 0, 0, 0], ["Ag", "2i", 0.0017, 0.5131, 0.2426], ["Ir", "1b", 0, 0, 0.5], ["Br", "2i", 0.2337, 0.2367, 0.3052], ["Br", "2i", 0.2426, 0.7709, 0.4875], ["Br", "2i", 0.252, 0.2249, 0.7342], ["Br", "2i", 0.2773, 0.7248, 0.9855]], "relaxed_in": "r²SCAN+rVV10", "starting_structure": "a calculated one from the Alexandria database"}, "ground_state": {"method": "r²SCAN+rVV10", "program": "dft", "energy_above_hull_meV_per_atom": 13}, "notes_on_the_results": {"notes": ["By their coarse meshes of k-points, the list's energies can be several meV off.", "Spins are parallel out to 4.19 Å, and opposed in all of the Ag–Ag pairs at 6.26 Å and in all at 6.68 Å. The spins form alternating (1 −1 0) layers, 5.2 Å apart.", "This is the lowest state found from 23 collinear starts. The list's distances and energies, per Ag, are from rougher runs with fewer k-points, on the structure relaxed from parallel spins. With the two compared states relaxed and with the full k-points, this state lies 5.8 meV per Ag below the state without moments.", "Spin–orbit coupling takes the ground state's density of states at the Fermi level from 0.23 to 0.36 per eV per atom."]}}